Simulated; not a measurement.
{"material": "amorphous Ge₁₈Se₂₉Te₂₇S₂₆", "nominal_atomic_percent": {"Ge": 18.0, "S": 26.0, "Se": 29.0, "Te": 27.0}, "how_its_cells_were_made": "A learned potential (a NEP) cooled 6 melts of about 100 atoms (starting temperature 1200 K) at 0.7 K/ps, under 0.3 GPa, and another, PET-MAD, annealed them. VASP, in r²SCAN+rVV10 without spin, then relaxed each glass's atoms and volume at 0 K. The melts were cooled under a load, which was chosen to bring six trial glasses near their measured densities. So fast a quench leaves more disorder than a real glass has, and the composition may really crystallise or unmix.", "cell": "Number 4 of 6. One cell's values scatter about the glass's.", "atoms_in_the_cell": {"Ge": 18, "S": 26, "Se": 29, "Te": 27}, "structure": {"method": "A learned potential's quench, last relaxed in r²SCAN+rVV10 by our DFT code.", "cubic_cell_side_angstrom": 14.433, "positions_angstrom": {"Ge": [[1.78, 3.96, 4.16], [9.12, 11.04, 7.2], [4.3, 0.71, 9.58], [11.32, 4.19, 11.71], [8.22, 10.05, 4.01], [14.13, 1.64, 2.52], [14.16, 10.55, 2.79], [1.93, 11.9, 4.31], [12.04, 13.47, 1.57], [6.8, 13.07, 7.57], [9.98, 7.3, 13.17], [8.13, 9.72, 0.49], [2.84, 0.62, 3.36], [12.89, 1.63, 13.52], [8.2, 12.19, 12.51], [0.39, 4.12, 12.02], [9.19, 9.23, 10.35], [5.42, 12.62, 4.42]], "S": [[14.43, 1.93, 11.92], [5.56, 14.16, 6.05], [9.29, 9.12, 2.32], [6.89, 10.83, 7.25], [2.9, 9.27, 11.13], [2.81, 6.35, 1.96], [9.53, 11.18, 13.99], [13.01, 5.24, 12.74], [10.45, 10.23, 8.81], [14.26, 2.3, 8.29], [1.63, 1.12, 1.55], [2.74, 0.12, 8.05], [9.48, 5.28, 12.32], [14.18, 8.31, 2.59], [6.48, 8.76, 4.58], [1.57, 11.64, 2.12], [9.98, 10.06, 5.41], [7.88, 7.85, 13.65], [1.16, 5.16, 2.38], [9.14, 13.96, 11.7], [0.14, 10.77, 5.02], [10.88, 2.18, 12.65], [1.72, 14.02, 4.97], [14.3, 2.82, 4.42], [10.92, 8.72, 11.73], [13.0, 14.37, 3.37]], "Se": [[11.18, 7.01, 0.75], [9.81, 14.05, 1.29], [2.2, 4.16, 13.54], [5.18, 8.46, 8.39], [5.4, 2.59, 8.57], [3.39, 0.79, 11.68], [12.98, 3.03, 1.0], [1.89, 5.41, 6.04], [6.38, 13.19, 13.75], [5.96, 10.41, 0.96], [3.93, 10.86, 5.05], [1.8, 2.04, 7.43], [11.42, 3.93, 9.35], [3.78, 6.58, 5.26], [10.07, 6.12, 4.25], [5.86, 13.35, 9.71], [11.47, 6.78, 8.49], [4.59, 13.74, 2.48], [4.18, 10.29, 12.57], [5.47, 2.24, 0.13], [13.25, 13.78, 13.96], [7.65, 12.32, 3.68], [9.15, 13.42, 7.27], [12.04, 11.14, 1.98], [8.1, 7.2, 9.65], [3.74, 2.61, 4.26], [0.92, 4.92, 9.87], [7.33, 10.52, 11.05], [0.54, 10.48, 13.61]], "Te": [[13.97, 11.0, 10.94], [6.0, 5.25, 5.94], [3.28, 10.11, 8.89], [8.7, 5.23, 2.15], [10.86, 3.89, 5.3], [5.1, 5.45, 11.34], [14.41, 7.34, 10.25], [5.81, 8.01, 2.37], [6.89, 3.52, 10.38], [2.64, 6.63, 13.95], [7.47, 1.03, 13.3], [6.06, 5.02, 3.09], [9.52, 2.16, 2.02], [7.57, 1.57, 3.8], [13.02, 6.65, 6.51], [6.5, 4.51, 14.32], [13.69, 7.61, 0.36], [4.02, 6.27, 8.95], [2.43, 12.11, 13.36], [1.61, 13.09, 10.84], [12.42, 1.21, 6.94], [10.84, 1.27, 9.17], [13.73, 12.51, 8.42], [8.44, 2.95, 6.15], [12.19, 13.38, 10.52], [9.11, 6.81, 7.36], [0.61, 8.29, 7.81]]}}, "density": {"method": "The volume that VASP's r²SCAN+rVV10 gave after the learned potential's quench.", "known_error": "It was about 4% under the measured density in 32 chalcogenide glasses and films.", "g_per_cm3": 4.35}, "thermal_conductivity": {"method": "Calculated by the harmonic theory of Allen and Feldman, in r²SCAN+rVV10 without spin, by our plane-wave PAW DFT code. That relaxed the cell's atoms again at its volume, to 0.003 eV/Å, and found its force constants by perturbation theory, at 300 eV and Γ. They were interpolated to 4×4×4 wavevectors. The long-ranged forces of the Born charges are left out in this cell, where the filled and empty levels at that k-point, which may be a defect's, lie within 0.5 eV, and the levels there are smeared by 0.05 eV. A mode's diffusivity sums its couplings to the others by the heat flux, and we gave that sum's delta function a Gaussian's standard deviation of 0.41 meV, which is four spacings of the lower half of the modes. The modes have Bose–Einstein statistics, and the structure is frozen at every temperature. Anharmonicity, the long free paths of sound waves, any electrons' heat and a film's interfaces are left out.", "known_error": "It usually reads low, and it failed its check on changes. For about 35 chalcogenide glasses and films at room temperature, it gave a median of about 0.75 of the measured value, and 0.6 to 1.15 for eight in ten. Most bulk selenides read about 0.7, as did Ge₂Sb₂Te₅, the best-measured film, while one laboratory's films and two Te-rich glasses mostly read high. It followed the changes among bulk Ge–Ga–Se glasses, but among like tellurides it did worse than assuming none. Other temperatures are unchecked, and many such glasses soften or crystallise below 600 K.", "at_300_k_w_per_m_k": 0.149, "along_x_y_and_z_at_300_k_w_per_m_k": [0.131, 0.16, 0.158], "by_temperature_w_per_m_k": {"100 K": 0.135, "150 K": 0.143, "200 K": 0.146, "250 K": 0.148, "300 K": 0.149, "400 K": 0.151, "500 K": 0.151, "600 K": 0.152}}, "run_times": ["r²SCAN+rVV10 relaxation, perturbation theory and Allen–Feldman sums in our DFT code (100 atoms): 790 s on 16 vCPUs (AMD EPYC)."]}